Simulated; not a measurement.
{"series": "exchange with a surface group, as the face changes (reaction: SiH₄(g) + Cl* → H* + SiH₃Cl(g); crystal: Si; cover of the other sites: Cl)", "what_changes": "the face", "about": "These values are gathered from the members' own records, and the series may have further members that aren't given here. A pair of members is compared in the methods that have both. The methods disagree on it if two put it in opposite orders, each by more than any stated margin, and it's otherwise too close to tell if one is within that margin. Signs are counted likewise. A percentage is null where the mean size is within the margin. Agreement between methods doesn't show that they're right.", "quantities": [{"quantity": "the barrier from the lowest earlier minimum on the surface to the saddle, in eV", "methods_and_checks": ["Plane-wave PAW DFT on slabs in the DFT code, with no zero-point terms. A learned potential proposed the structures, r²SCAN+rVV10 converged them, and any other method is a single point on those. This sort of step hasn't been checked against measurements. Where 17 of our saddles' energies from the gas were set against experiments, mostly for small molecules on silicon and metals, r²SCAN+rVV10 was off by 0.38 eV on average (70% of their mean size), and too low in 16. On the same structures the error was 0.30 eV (55%) in rev-vdW-DF2, 0.28 eV (51%) in RPBE. RPBE has no dispersion term, so can put a state that dispersion binds, as it does a large adsorbed molecule, far too high. The methods' agreement is therefore also counted without it. A value “on a cluster” is a hybrid's on the slab, corrected to the named method on a cluster that is cut from it, and so isn't independent of that hybrid's."], "members": [{"member": "(001)-2×1 with rebonded SB steps, at a surface Si atom that is rebonded to a step", "r²SCAN+rVV10": 1.65, "CCSD(T) on a cluster": 1.83, "HSE06-D3(BJ)": 1.64, "rev-vdW-DF2": 1.55, "RPBE": 1.84, "ωB97M-V": 1.76}, {"member": "(001)-2×1, at a surface Si atom", "note": "Its own record lists a doubt.", "r²SCAN+rVV10": 1.57, "CCSD(T) on a cluster": 1.72, "HSE06-D3(BJ)": 1.53, "rev-vdW-DF2": 1.49, "RPBE": 2.05, "ωB97M-V": 1.65}, {"member": "(110), at a surface Si atom", "r²SCAN+rVV10": 2.31, "CCSD(T) on a cluster": 2.44, "HSE06-D3(BJ)": 2.23, "rev-vdW-DF2": 2.2, "RPBE": 2.83, "ωB97M-V": 2.38}, {"member": "(111), at a surface Si atom", "r²SCAN+rVV10": 2.08, "CCSD(T) on a cluster": 2.29, "HSE06-D3(BJ)": 2.03, "rev-vdW-DF2": 1.99, "RPBE": 2.56, "ωB97M-V on a cluster": 2.22}], "agreement": {"margin": 0.03, "all methods but CCSD(T) on a cluster and RPBE and ωB97M-V on a cluster": {"on_each_member's_sign": {"agree": 4, "disagree": 0}, "on_each_pair's_order": {"agree": 6, "disagree": 0}}, "all methods": {"on_each_member's_sign": {"agree": 4, "disagree": 0}, "on_each_pair's_order": {"agree": 5, "disagree": 1}}, "HSE06-D3(BJ) against r²SCAN+rVV10": {"on_each_member's_sign": {"agree": 4, "disagree": 0}, "on_each_pair's_order": {"agree": 6, "disagree": 0}, "mean_difference": -0.045, "mean_absolute_difference_as_percent_of_the_mean_size": 2.4, "mean_absolute_difference_in_changes_between_members_as_percent_of_their_mean_size": 8.3}, "rev-vdW-DF2 against r²SCAN+rVV10": {"on_each_member's_sign": {"agree": 4, "disagree": 0}, "on_each_pair's_order": {"agree": 6, "disagree": 0}, "mean_difference": -0.095, "mean_absolute_difference_as_percent_of_the_mean_size": 5.0, "mean_absolute_difference_in_changes_between_members_as_percent_of_their_mean_size": 3.8}, "ωB97M-V against r²SCAN+rVV10": {"on_each_member's_sign": {"agree": 3, "disagree": 0}, "on_each_pair's_order": {"agree": 3, "disagree": 0}, "mean_difference": 0.0867, "mean_absolute_difference_as_percent_of_the_mean_size": 4.7, "mean_absolute_difference_in_changes_between_members_as_percent_of_their_mean_size": 5.4}, "CCSD(T) on a cluster against r²SCAN+rVV10": {"on_each_member's_sign": {"agree": 4, "disagree": 0}, "on_each_pair's_order": {"agree": 6, "disagree": 0}, "mean_difference": 0.167, "mean_absolute_difference_as_percent_of_the_mean_size": 8.8, "mean_absolute_difference_in_changes_between_members_as_percent_of_their_mean_size": 10.2}, "RPBE against r²SCAN+rVV10": {"on_each_member's_sign": {"agree": 4, "disagree": 0}, "on_each_pair's_order": {"agree": 5, "disagree": 1}, "mean_difference": 0.417, "mean_absolute_difference_as_percent_of_the_mean_size": 21.9, "mean_absolute_difference_in_changes_between_members_as_percent_of_their_mean_size": 37.4}}}, {"quantity": "the largest rise on the whole way from the reactants to the products, any desorption included, in eV", "methods_and_checks": ["Plane-wave PAW DFT on slabs in the DFT code, with no zero-point terms. A learned potential proposed the structures, r²SCAN+rVV10 converged them, and any other method is a single point on those. This sort of step hasn't been checked against measurements. Where 17 of our saddles' energies from the gas were set against experiments, mostly for small molecules on silicon and metals, r²SCAN+rVV10 was off by 0.38 eV on average (70% of their mean size), and too low in 16. On the same structures the error was 0.30 eV (55%) in rev-vdW-DF2, 0.28 eV (51%) in RPBE. RPBE has no dispersion term, so can put a state that dispersion binds, as it does a large adsorbed molecule, far too high. The methods' agreement is therefore also counted without it. A value “on a cluster” is a hybrid's on the slab, corrected to the named method on a cluster that is cut from it, and so isn't independent of that hybrid's."], "members": [{"member": "(001)-2×1 with rebonded SB steps, at a surface Si atom that is rebonded to a step", "r²SCAN+rVV10": 1.65, "CCSD(T) on a cluster": 1.83, "HSE06-D3(BJ)": 1.64, "rev-vdW-DF2": 1.55, "RPBE": 2.08, "ωB97M-V": 1.76}, {"member": "(001)-2×1, at a surface Si atom", "note": "Its own record lists a doubt.", "r²SCAN+rVV10": 1.57, "CCSD(T) on a cluster": 1.72, "HSE06-D3(BJ)": 1.53, "rev-vdW-DF2": 1.49, "RPBE": 2.13, "ωB97M-V": 1.65}, {"member": "(110), at a surface Si atom", "r²SCAN+rVV10": 2.31, "CCSD(T) on a cluster": 2.44, "HSE06-D3(BJ)": 2.23, "rev-vdW-DF2": 2.2, "RPBE": 2.92, "ωB97M-V": 2.38}, {"member": "(111), at a surface Si atom", "r²SCAN+rVV10": 2.08, "CCSD(T) on a cluster": 2.29, "HSE06-D3(BJ)": 2.03, "rev-vdW-DF2": 1.99, "RPBE": 2.62, "ωB97M-V on a cluster": 2.22}], "agreement": {"margin": 0.03, "all methods but CCSD(T) on a cluster and RPBE and ωB97M-V on a cluster": {"on_each_member's_sign": {"agree": 4, "disagree": 0}, "on_each_pair's_order": {"agree": 6, "disagree": 0}}, "all methods": {"on_each_member's_sign": {"agree": 4, "disagree": 0}, "on_each_pair's_order": {"agree": 5, "disagree": 1}}, "HSE06-D3(BJ) against r²SCAN+rVV10": {"on_each_member's_sign": {"agree": 4, "disagree": 0}, "on_each_pair's_order": {"agree": 6, "disagree": 0}, "mean_difference": -0.045, "mean_absolute_difference_as_percent_of_the_mean_size": 2.4, "mean_absolute_difference_in_changes_between_members_as_percent_of_their_mean_size": 8.3}, "rev-vdW-DF2 against r²SCAN+rVV10": {"on_each_member's_sign": {"agree": 4, "disagree": 0}, "on_each_pair's_order": {"agree": 6, "disagree": 0}, "mean_difference": -0.095, "mean_absolute_difference_as_percent_of_the_mean_size": 5.0, "mean_absolute_difference_in_changes_between_members_as_percent_of_their_mean_size": 3.8}, "ωB97M-V against r²SCAN+rVV10": {"on_each_member's_sign": {"agree": 3, "disagree": 0}, "on_each_pair's_order": {"agree": 3, "disagree": 0}, "mean_difference": 0.0867, "mean_absolute_difference_as_percent_of_the_mean_size": 4.7, "mean_absolute_difference_in_changes_between_members_as_percent_of_their_mean_size": 5.4}, "CCSD(T) on a cluster against r²SCAN+rVV10": {"on_each_member's_sign": {"agree": 4, "disagree": 0}, "on_each_pair's_order": {"agree": 6, "disagree": 0}, "mean_difference": 0.167, "mean_absolute_difference_as_percent_of_the_mean_size": 8.8, "mean_absolute_difference_in_changes_between_members_as_percent_of_their_mean_size": 10.2}, "RPBE against r²SCAN+rVV10": {"on_each_member's_sign": {"agree": 4, "disagree": 0}, "on_each_pair's_order": {"agree": 5, "disagree": 1}, "mean_difference": 0.535, "mean_absolute_difference_as_percent_of_the_mean_size": 28.1, "mean_absolute_difference_in_changes_between_members_as_percent_of_their_mean_size": 21.1}}}, {"quantity": "the saddle's energy from the gas, in eV", "methods_and_checks": ["Plane-wave PAW DFT on slabs in the DFT code, with no zero-point terms. A learned potential proposed the structures, r²SCAN+rVV10 converged them, and any other method is a single point on those. This sort of step hasn't been checked against measurements. Where 17 of our saddles' energies from the gas were set against experiments, mostly for small molecules on silicon and metals, r²SCAN+rVV10 was off by 0.38 eV on average (70% of their mean size), and too low in 16. On the same structures the error was 0.30 eV (55%) in rev-vdW-DF2, 0.28 eV (51%) in RPBE. RPBE has no dispersion term, so can put a state that dispersion binds, as it does a large adsorbed molecule, far too high. The methods' agreement is therefore also counted without it. A value “on a cluster” is a hybrid's on the slab, corrected to the named method on a cluster that is cut from it, and so isn't independent of that hybrid's."], "members": [{"member": "(001)-2×1 with rebonded SB steps, at a surface Si atom that is rebonded to a step", "r²SCAN+rVV10": 1.4, "CCSD(T) on a cluster": 1.51, "HSE06-D3(BJ)": 1.31, "rev-vdW-DF2": 1.31, "RPBE": 2.08, "ωB97M-V": 1.42}, {"member": "(001)-2×1, at a surface Si atom", "note": "Its own record lists a doubt.", "r²SCAN+rVV10": 1.44, "CCSD(T) on a cluster": 1.57, "HSE06-D3(BJ)": 1.36, "rev-vdW-DF2": 1.36, "RPBE": 2.13, "ωB97M-V": 1.5}, {"member": "(110), at a surface Si atom", "r²SCAN+rVV10": 2.15, "CCSD(T) on a cluster": 2.25, "HSE06-D3(BJ)": 2.03, "rev-vdW-DF2": 2.03, "RPBE": 2.92, "ωB97M-V": 2.19}, {"member": "(111), at a surface Si atom", "r²SCAN+rVV10": 1.94, "CCSD(T) on a cluster": 2.13, "HSE06-D3(BJ)": 1.85, "rev-vdW-DF2": 1.85, "RPBE": 2.62, "ωB97M-V on a cluster": 2.06}], "agreement": {"margin": 0.03, "all methods but CCSD(T) on a cluster and RPBE and ωB97M-V on a cluster": {"on_each_member's_sign": {"agree": 4, "disagree": 0}, "on_each_pair's_order": {"agree": 6, "disagree": 0}}, "all methods": {"on_each_member's_sign": {"agree": 4, "disagree": 0}, "on_each_pair's_order": {"agree": 6, "disagree": 0}}, "HSE06-D3(BJ) against r²SCAN+rVV10": {"on_each_member's_sign": {"agree": 4, "disagree": 0}, "on_each_pair's_order": {"agree": 6, "disagree": 0}, "mean_difference": -0.095, "mean_absolute_difference_as_percent_of_the_mean_size": 5.5, "mean_absolute_difference_in_changes_between_members_as_percent_of_their_mean_size": 4.4}, "rev-vdW-DF2 against r²SCAN+rVV10": {"on_each_member's_sign": {"agree": 4, "disagree": 0}, "on_each_pair's_order": {"agree": 6, "disagree": 0}, "mean_difference": -0.095, "mean_absolute_difference_as_percent_of_the_mean_size": 5.5, "mean_absolute_difference_in_changes_between_members_as_percent_of_their_mean_size": 4.4}, "ωB97M-V against r²SCAN+rVV10": {"on_each_member's_sign": {"agree": 3, "disagree": 0}, "on_each_pair's_order": {"agree": 3, "disagree": 0}, "mean_difference": 0.04, "mean_absolute_difference_as_percent_of_the_mean_size": 2.4, "mean_absolute_difference_in_changes_between_members_as_percent_of_their_mean_size": 5.3}, "CCSD(T) on a cluster against r²SCAN+rVV10": {"on_each_member's_sign": {"agree": 4, "disagree": 0}, "on_each_pair's_order": {"agree": 6, "disagree": 0}, "mean_difference": 0.133, "mean_absolute_difference_as_percent_of_the_mean_size": 7.6, "mean_absolute_difference_in_changes_between_members_as_percent_of_their_mean_size": 10.5}, "RPBE against r²SCAN+rVV10": {"on_each_member's_sign": {"agree": 4, "disagree": 0}, "on_each_pair's_order": {"agree": 6, "disagree": 0}, "mean_difference": 0.705, "mean_absolute_difference_as_percent_of_the_mean_size": 40.7, "mean_absolute_difference_in_changes_between_members_as_percent_of_their_mean_size": 10.2}}}, {"quantity": "the adsorption energy, in eV", "methods_and_checks": ["Plane-wave PAW DFT on slabs in the DFT code, with no zero-point terms. A learned potential proposed the structures, r²SCAN+rVV10 converged them, and any other method is a single point on those. This sort of step hasn't been checked against measurements. Where 17 of our saddles' energies from the gas were set against experiments, mostly for small molecules on silicon and metals, r²SCAN+rVV10 was off by 0.38 eV on average (70% of their mean size), and too low in 16. On the same structures the error was 0.30 eV (55%) in rev-vdW-DF2, 0.28 eV (51%) in RPBE. RPBE has no dispersion term, so can put a state that dispersion binds, as it does a large adsorbed molecule, far too high. The methods' agreement is therefore also counted without it. A value “on a cluster” is a hybrid's on the slab, corrected to the named method on a cluster that is cut from it, and so isn't independent of that hybrid's."], "members": [{"member": "(001)-2×1 with rebonded SB steps, at a surface Si atom that is rebonded to a step", "r²SCAN+rVV10": -0.26, "CCSD(T) on a cluster": -0.33, "HSE06-D3(BJ)": -0.32, "rev-vdW-DF2": -0.24, "RPBE": 0.24, "ωB97M-V": -0.34}, {"member": "(001)-2×1, at a surface Si atom", "note": "Its own record lists a doubt.", "r²SCAN+rVV10": -0.13, "CCSD(T) on a cluster": -0.15, "HSE06-D3(BJ)": -0.18, "rev-vdW-DF2": -0.13, "RPBE": 0.08, "ωB97M-V": -0.16}, {"member": "(110), at a surface Si atom", "r²SCAN+rVV10": -0.16, "CCSD(T) on a cluster": -0.19, "HSE06-D3(BJ)": -0.21, "rev-vdW-DF2": -0.16, "RPBE": 0.09, "ωB97M-V": -0.19}, {"member": "(111), at a surface Si atom", "r²SCAN+rVV10": -0.14, "CCSD(T) on a cluster": -0.16, "HSE06-D3(BJ)": -0.18, "rev-vdW-DF2": -0.14, "RPBE": 0.06, "ωB97M-V on a cluster": -0.16}], "agreement": {"margin": 0.03, "all methods but CCSD(T) on a cluster and RPBE and ωB97M-V on a cluster": {"on_each_member's_sign": {"agree": 4, "disagree": 0}, "on_each_pair's_order": {"agree": 3, "disagree": 0, "too_close_to_tell": 3}}, "all methods": {"on_each_member's_sign": {"agree": 0, "disagree": 4}, "on_each_pair's_order": {"agree": 0, "disagree": 3, "too_close_to_tell": 3}}, "HSE06-D3(BJ) against r²SCAN+rVV10": {"on_each_member's_sign": {"agree": 4, "disagree": 0}, "on_each_pair's_order": {"agree": 3, "disagree": 0, "too_close_to_tell": 3}, "mean_difference": -0.05, "mean_absolute_difference_as_percent_of_the_mean_size": 29.0, "mean_absolute_difference_in_changes_between_members_as_percent_of_their_mean_size": 14.6}, "rev-vdW-DF2 against r²SCAN+rVV10": {"on_each_member's_sign": {"agree": 4, "disagree": 0}, "on_each_pair's_order": {"agree": 3, "disagree": 0, "too_close_to_tell": 3}, "mean_difference": 0.005, "mean_absolute_difference_as_percent_of_the_mean_size": 2.9, "mean_absolute_difference_in_changes_between_members_as_percent_of_their_mean_size": 14.6}, "ωB97M-V against r²SCAN+rVV10": {"on_each_member's_sign": {"agree": 3, "disagree": 0}, "on_each_pair's_order": {"agree": 2, "disagree": 0, "too_close_to_tell": 1}, "mean_difference": -0.0467, "mean_absolute_difference_as_percent_of_the_mean_size": 25.5, "mean_absolute_difference_in_changes_between_members_as_percent_of_their_mean_size": 38.5}, "CCSD(T) on a cluster against r²SCAN+rVV10": {"on_each_member's_sign": {"agree": 4, "disagree": 0}, "on_each_pair's_order": {"agree": 3, "disagree": 0, "too_close_to_tell": 3}, "mean_difference": -0.035, "mean_absolute_difference_as_percent_of_the_mean_size": 20.3, "mean_absolute_difference_in_changes_between_members_as_percent_of_their_mean_size": 39.0}, "RPBE against r²SCAN+rVV10": {"on_each_member's_sign": {"agree": 0, "disagree": 4}, "on_each_pair's_order": {"agree": 0, "disagree": 3, "too_close_to_tell": 3}, "mean_difference": 0.29, "mean_absolute_difference_as_percent_of_the_mean_size": 168.1, "mean_absolute_difference_in_changes_between_members_as_percent_of_their_mean_size": 229.3}}}, {"quantity": "the reaction energy, in eV", "methods_and_checks": ["Plane-wave PAW DFT on slabs in the DFT code, with no zero-point terms. A learned potential proposed the structures, r²SCAN+rVV10 converged them, and any other method is a single point on those. This sort of step hasn't been checked against measurements. Where 17 of our saddles' energies from the gas were set against experiments, mostly for small molecules on silicon and metals, r²SCAN+rVV10 was off by 0.38 eV on average (70% of their mean size), and too low in 16. On the same structures the error was 0.30 eV (55%) in rev-vdW-DF2, 0.28 eV (51%) in RPBE. RPBE has no dispersion term, so can put a state that dispersion binds, as it does a large adsorbed molecule, far too high. The methods' agreement is therefore also counted without it. A value “on a cluster” is a hybrid's on the slab, corrected to the named method on a cluster that is cut from it, and so isn't independent of that hybrid's."], "members": [{"member": "(001)-2×1 with rebonded SB steps, at a surface Si atom that is rebonded to a step", "r²SCAN+rVV10": -0.02, "CCSD(T) on a cluster": -0.05, "HSE06-D3(BJ)": 0.02, "rev-vdW-DF2": 0.02, "RPBE": -0.14, "ωB97M-V": -0.04}, {"member": "(001)-2×1, at a surface Si atom", "note": "Its own record lists a doubt.", "r²SCAN+rVV10": -0.01, "CCSD(T) on a cluster": -0.03, "HSE06-D3(BJ)": 0.03, "rev-vdW-DF2": 0.01, "RPBE": -0.19, "ωB97M-V": -0.02}, {"member": "(110), at a surface Si atom", "r²SCAN+rVV10": -0.46, "CCSD(T) on a cluster": -0.45, "HSE06-D3(BJ)": -0.41, "rev-vdW-DF2": -0.46, "RPBE": -0.83, "ωB97M-V": -0.44}, {"member": "(111), at a surface Si atom", "r²SCAN+rVV10": -0.04, "CCSD(T) on a cluster": -0.03, "HSE06-D3(BJ)": 0.0, "rev-vdW-DF2": -0.02, "RPBE": -0.29, "ωB97M-V on a cluster": -0.01}], "agreement": {"margin": 0.03, "all methods but CCSD(T) on a cluster and RPBE and ωB97M-V on a cluster": {"on_each_member's_sign": {"agree": 1, "disagree": 0, "too_close_to_tell": 3}, "on_each_pair's_order": {"agree": 3, "disagree": 0, "too_close_to_tell": 3}}, "all methods": {"on_each_member's_sign": {"agree": 1, "disagree": 0, "too_close_to_tell": 3}, "on_each_pair's_order": {"agree": 3, "disagree": 0, "too_close_to_tell": 3}}, "HSE06-D3(BJ) against r²SCAN+rVV10": {"on_each_member's_sign": {"agree": 1, "disagree": 0, "too_close_to_tell": 3}, "on_each_pair's_order": {"agree": 3, "disagree": 0, "too_close_to_tell": 3}, "mean_difference": 0.0425, "mean_absolute_difference_as_percent_of_the_mean_size": 32.1, "mean_absolute_difference_in_changes_between_members_as_percent_of_their_mean_size": 2.2}, "rev-vdW-DF2 against r²SCAN+rVV10": {"on_each_member's_sign": {"agree": 1, "disagree": 0, "too_close_to_tell": 3}, "on_each_pair's_order": {"agree": 3, "disagree": 0, "too_close_to_tell": 3}, "mean_difference": 0.02, "mean_absolute_difference_as_percent_of_the_mean_size": 15.1, "mean_absolute_difference_in_changes_between_members_as_percent_of_their_mean_size": 8.8}, "ωB97M-V against r²SCAN+rVV10": {"on_each_member's_sign": {"agree": 1, "disagree": 0, "too_close_to_tell": 2}, "on_each_pair's_order": {"agree": 2, "disagree": 0, "too_close_to_tell": 1}, "mean_difference": -0.00333, "mean_absolute_difference_as_percent_of_the_mean_size": 10.2, "mean_absolute_difference_in_changes_between_members_as_percent_of_their_mean_size": 8.9}, "CCSD(T) on a cluster against r²SCAN+rVV10": {"on_each_member's_sign": {"agree": 1, "disagree": 0, "too_close_to_tell": 3}, "on_each_pair's_order": {"agree": 3, "disagree": 0, "too_close_to_tell": 3}, "mean_difference": -0.0075, "mean_absolute_difference_as_percent_of_the_mean_size": 13.2, "mean_absolute_difference_in_changes_between_members_as_percent_of_their_mean_size": 10.9}, "RPBE against r²SCAN+rVV10": {"on_each_member's_sign": {"agree": 2, "disagree": 0, "too_close_to_tell": 2}, "on_each_pair's_order": {"agree": 3, "disagree": 0, "too_close_to_tell": 3}, "mean_difference": -0.23, "mean_absolute_difference_as_percent_of_the_mean_size": 173.6, "mean_absolute_difference_in_changes_between_members_as_percent_of_their_mean_size": 59.9}}}]}